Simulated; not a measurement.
{"formula": "NaBa2NpO6", "space_group": "C2/m", "property": "band gap", "method": {"name": "HSE06, without phonons or spin–orbit coupling, but for the values that name the coupling", "program": "dft", "known_error": "In our three tests on gaps that end in an empty f level, HSE06 without spin–orbit coupling lay 0 to 1.1 eV above the measured optical gap."}, "notes": ["HSE06's band edges were sought on its k-mesh, at points where the ground state's bands lie at or near their edges, and where its own levels pointed to a narrower gap. So a place that symmetry doesn't fix is usually taken from those bands, and is only rough.", "The change that spin–orbit coupling makes to the gap is from HSE06 made self-consistent with it.", "Coordinates of k are in the reciprocal axes of the conventional cell."], "structure": {"cell": {"a": 10.526, "b": 6.027, "c": 6.159, "beta": 125.59}, "sites": [["Na", "2a", 0, 0, 0], ["Ba", "4i", 0.2514, 0, 0.7461], ["Np", "2d", 0, 0.5, 0.5], ["O", "4i", 0.2713, 0, 0.1997], ["O", "8j", 0.0391, 0.267, 0.3111]], "relaxed_in": "r²SCAN", "starting_structure": "a calculated one from the Alexandria database"}, "values": {"band_gap_eV": 3.08, "gap_type": "direct", "valence_top_at": "near k = (0, 0.57, 0)", "conduction_bottom_at": "near k = (0, 0.57, 0)", "least_direct_gap_eV": 3.08, "band_gap_with_spin_orbit_eV": 2.76, "least_direct_gap_with_spin_orbit_eV": 2.76}, "ground_state": {"method": "r²SCAN", "program": "dft", "energy_above_hull_meV_per_atom": 0, "band_gap_eV": 1.31, "band_gap_with_spin_orbit_eV": 1.03, "magnetic_order": "none"}, "notes_on_the_results": {"notes": ["The conduction bands are as low at the zone-boundary point k = (0.5, 0.5, −0.5), to within 0.01 eV."]}, "run_times": {"this_property": ["HSE06 single point with band energies, 2 runs (10 atoms): 39 s (3×3×3 k-mesh, bands at 4 k-points) and 81 s (5×5×5 k-mesh, bands at 8 k-points) on 16 vCPUs.", "HSE06+SOC single point with band energies (10 atoms, 3×3×3 k-mesh, bands at 4 k-points): 3.8 min on 16 vCPUs (Intel Xeon).", "Together these used 93 vCPU-minutes."]}}